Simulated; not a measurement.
{"material": "amorphous SiO₂/largely crystalline HfO₂ with an oxide layer of 50% Ag and 50% Tl", "family": "dipole layers between amorphous silica and largely crystalline hafnia", "design": {"dopant": "Ag", "codopant": "Tl", "share": 50}, "added_cations_1e14_per_cm2": {"Ag": 3.63, "Tl": 3.63}, "method": "Learned potentials made this structure. NEP89 quenched the two films, and PET-MAD relaxed them, and then, with every mass set to 25 u, melted the middle of the stack at 5000 K, held it at 3200 K for 4.5 ps, cooled it to 1400 K in 9 ps and then to 100 K, and relaxed it. r²SCAN at 500 eV (PAW, Γ point, dipole correction) then relaxed it for up to 12 steps, towards 0.12 eV/Å. Atoms tagged 0 stayed where the potentials put them, and those tagged 2 moved as one body. The undoped stacks' and crystalline oxides' values were calculated beforehand in the DFT code, with the same PAW files. A threshold shift is the vacuum step of a blank, which is the same stack with a layer of HfO₂, less this stack's.", "check_against_measurements": "This method missed its check: for six elements, differences between mean shifts were 0.32 V off, where 0.25 was allowed and predicting no change gives 0.44. That supports a large change's direction, and not its size. The other quantities are unchecked. No measured shift was compared for Ag. No measured shift was compared for Tl.", "limits": "There is no silicon channel, gate metal or fixed charge, and the layer was put at the interface by hand. The potentials have no explicit long-range electrostatics. PET-MAD's energies favour large dipoles more than r²SCAN's do, so it probably exaggerates differences between layers. The slab's free faces can set its gap. The melt's height is fixed by an assumed volume for each oxide, which the added thickness mostly repeats.", "note": "This is one small glass. Its step scatters from glass to glass by 0.6 to 1.2 V, depending on the layer, so only the mean of many is a prediction. A state's shares are as the DFT code divides it among the atoms, and another division would give other shares.", "zero_of_the_shifts": "The blank only adds HfO₂ to HfO₂, which should shift nothing, yet its vacuum step lies 0.26 ± 0.05 V from that of the stack with no layer, for an unknown cause. So the zero of these shifts is unsure by about that much, and those from the blank were mostly more negative than the measured ones.", "threshold_shift_of_all_cells_V": {"mean": -0.949, "standard_error": 0.081, "cells": 123, "mean_from_the_stack_with_no_layer": -0.672}, "r2SCAN": {"vacuum_step_hafnia_less_silica_eV": -1.711, "slab_gap_eV": 2.97, "highest_filled_state_shares": {"O": 0.46, "Si": 0.02, "Hf": 0.01, "Ag": 0.43, "Tl": 0.08}, "lowest_empty_state_shares": {"O": 0.37, "Si": 0.01, "Hf": 0.4, "Ag": 0.02, "Tl": 0.2}, "threshold_shift_V": 0.034, "largest_force_left_eV_per_angstrom": 0.163, "dopants": {"Ag": {"effective_coordination_number": 2.57, "oxygen_bond_angstrom": 2.223, "share_of_its_oxygens_on_Si": 0.44, "share_of_its_oxygens_on_Hf": 0.56}, "Tl": {"effective_coordination_number": 2.57, "oxygen_bond_angstrom": 2.561, "share_of_its_oxygens_on_Si": 0.4, "share_of_its_oxygens_on_Hf": 0.7}}, "Si_O_Si_bridges": 44, "oxygens_on_one_Si": 8, "O_O_bonds": 0}, "structure_from_the_learned_potentials": {"cell_angstrom": [10.5, 10.5, 29.0], "elements": "O O O O Si O O Si Si Si O O Si O O O O Si Si O O O O O Si Si O Si O O O O O Si Si Si O Si Si Si Si O O O O O O Si O O O O O O O O O O Si Si Si O O Si O O Si O O O Si O O O Hf O O Hf O O O Hf O O Hf O Hf Hf O O O O Hf Hf Hf O O O Hf Hf O O O O O O O Hf Hf Hf Hf O O Hf Hf O O O O Hf O O Hf Hf O Hf O Hf O O O Hf O O O O O O Hf O O O O O Ag O Tl O Tl Tl Tl Ag Ag Ag O O", "tags": "010010111110011101101110100110101000000001110010011010100001000001101110212112121222212221121112211222222211111112221111121121121212121222221211111111111111", "positions_angstrom": [[6.782, 2.084, 7.497], [8.472, 7.374, 15.254], [2.41, 1.189, 8.294], [6.141, 0.869, 5.257], [0.313, 7.293, 11.594], [6.708, 7.78, 6.525], [5.425, 7.189, 12.251], [10.449, 2.068, 10.954], [10.165, 5.052, 9.787], [6.514, 8.376, 11.882], [7.585, 1.907, 18.204], [4.824, 8.987, 5.378], [7.979, 6.825, 6.944], [5.092, 2.035, 11.996], [4.648, 6.119, 9.963], [0.672, 5.928, 10.737], [10.348, 5.186, 8.179], [2.379, 0.453, 9.747], [8.499, 7.33, 9.855], [9.706, 1.882, 7.899], [1.396, 1.332, 10.69], [7.671, 8.288, 13.002], [8.69, 5.725, 10.123], [5.014, 4.557, 7.694], [5.204, 0.645, 11.1], [10.426, 5.354, 6.563], [1.465, 5.712, 6.112], [4.251, 8.389, 16.638], [2.053, 9.412, 9.361], [2.702, 5.34, 8.389], [10.314, 3.505, 10.205], [10.083, 3.88, 6.007], [10.146, 2.208, 12.514], [9.359, 0.531, 8.734], [7.016, 2.098, 5.884], [4.957, 0.007, 5.985], [5.346, 5.989, 5.435], [6.513, 0.741, 8.354], [1.21, 9.049, 8.017], [5.143, 7.518, 6.045], [9.977, 2.309, 6.353], [7.101, 7.943, 10.434], [9.972, 6.933, 12.986], [5.596, 8.172, 15.774], [9.336, 6.486, 6.068], [7.905, 10.429, 8.372], [3.746, 0.309, 10.578], [2.366, 6.455, 7.262], [0.948, 1.643, 6.018], [5.846, 9.866, 11.884], [6.135, 1.086, 9.87], [7.331, 5.355, 7.133], [9.718, 8.082, 10.624], [8.602, 1.874, 5.544], [4.098, 3.536, 9.946], [1.222, 7.476, 7.808], [6.362, 3.542, 5.484], [3.753, 7.246, 6.908], [2.174, 0.802, 6.698], [5.164, 5.803, 11.476], [5.979, 4.816, 6.414], [10.334, 9.829, 8.293], [5.356, 10.391, 7.583], [4.13, 4.898, 9.01], [1.809, 9.721, 6.67], [1.556, 8.187, 11.971], [4.863, 3.523, 11.4], [3.577, 0.885, 5.878], [9.404, 0.987, 10.279], [4.116, 4.752, 12.28], [8.507, 7.002, 13.686], [8.545, 7.534, 8.263], [7.667, 5.616, 21.916], [1.182, 4.085, 17.7], [2.415, 6.735, 22.213], [2.529, 6.826, 20.037], [1.006, 6.861, 17.843], [9.417, 1.483, 22.214], [9.925, 9.3, 19.317], [7.665, 8.142, 21.724], [9.718, 1.558, 20.15], [4.165, 4.151, 23.313], [4.157, 2.894, 21.73], [5.916, 8.107, 23.676], [2.415, 1.486, 22.214], [6.203, 4.5, 11.262], [5.917, 6.733, 22.208], [4.165, 9.4, 23.311], [2.418, 5.301, 23.743], [4.127, 7.158, 17.842], [9.273, 6.98, 20.099], [0.662, 8.141, 21.727], [7.678, 8.344, 19.607], [9.024, 0.96, 17.089], [4.228, 3.077, 19.582], [5.919, 5.299, 23.737], [0.664, 2.892, 21.732], [4.392, 1.845, 18.017], [5.949, 0.549, 18.347], [5.917, 1.484, 22.213], [9.416, 2.856, 23.685], [2.413, 8.108, 23.682], [5.916, 0.048, 23.74], [2.417, 0.05, 23.741], [4.165, 0.369, 21.921], [7.665, 2.891, 21.729], [5.866, 4.333, 19.918], [0.643, 3.184, 19.51], [7.651, 3.329, 19.588], [0.752, 0.255, 19.616], [4.105, 8.462, 19.599], [4.443, 9.591, 17.744], [4.237, 4.588, 17.984], [0.666, 9.397, 23.312], [7.666, 9.396, 23.31], [9.417, 0.046, 23.741], [9.326, 9.777, 16.055], [2.174, 9.284, 19.516], [5.86, 7.019, 20.036], [7.504, 8.79, 16.373], [7.212, 7.371, 17.88], [7.666, 0.367, 21.923], [2.466, 5.519, 18.331], [5.913, 5.735, 18.415], [9.415, 8.105, 23.679], [0.594, 7.697, 19.569], [2.241, 1.636, 20.068], [7.668, 4.15, 23.309], [7.763, 9.81, 18.237], [9.415, 5.299, 23.739], [5.885, 1.769, 20.097], [0.666, 4.148, 23.316], [5.819, 9.547, 19.836], [5.915, 2.859, 23.681], [6.761, 0.262, 16.289], [0.666, 0.365, 21.922], [0.668, 5.614, 21.923], [2.415, 2.858, 23.686], [9.418, 6.732, 22.21], [4.157, 8.144, 21.727], [0.426, 1.348, 17.95], [4.165, 5.618, 21.922], [9.044, 2.256, 15.693], [2.431, 4.205, 19.877], [8.914, 3.833, 13.118], [9.47, 4.15, 19.683], [10.255, 10.424, 13.498], [2.902, 8.476, 15.815], [2.47, 1.963, 16.358], [5.983, 5.534, 15.032], [6.746, 2.204, 14.879], [0.626, 8.517, 16.194], [2.31, 8.306, 13.847], [9.446, 4.206, 16.883], [7.75, 5.591, 13.486], [7.417, 4.608, 17.924]]}, "structure_after_r2SCAN": {"cell_angstrom": [10.5, 10.5, 29.0], "elements": "O O O O Si O O Si Si Si O O Si O O O O Si Si O O O O O Si Si O Si O O O O O Si Si Si O Si Si Si Si O O O O O O Si O O O O O O O O O O Si Si Si O O Si O O Si O O O Si O O O Hf O O Hf O O O Hf O O Hf O Hf Hf O O O O Hf Hf Hf O O O Hf Hf O O O O O O O Hf Hf Hf Hf O O Hf Hf O O O O Hf O O Hf Hf O Hf O Hf O O O Hf O O O O O O Hf O O O O O Ag O Tl O Tl Tl Tl Ag Ag Ag O O", "tags": "010010111110011101101110100110101000000001110010011010100001000001101110212112121222212221121112211222222211111112221111121121121212121222221211111111111111", "positions_angstrom": [[6.782, 2.084, 7.497], [8.831, 7.348, 15.194], [2.41, 1.189, 8.294], [6.141, 0.869, 5.257], [0.435, 7.251, 11.547], [6.708, 7.78, 6.525], [5.521, 7.188, 12.217], [10.439, 2.049, 10.955], [10.204, 5.034, 9.785], [6.61, 8.403, 11.904], [8.137, 1.712, 18.191], [4.824, 8.987, 5.378], [7.979, 6.825, 6.944], [5.128, 2.054, 12.003], [4.675, 6.133, 9.934], [0.77, 5.877, 10.687], [10.348, 5.186, 8.179], [2.388, 0.455, 9.755], [8.602, 7.347, 9.856], [9.706, 1.882, 7.899], [1.393, 1.325, 10.699], [7.742, 8.307, 13.046], [8.753, 5.74, 10.146], [5.014, 4.557, 7.694], [5.222, 0.65, 11.112], [10.426, 5.354, 6.563], [1.465, 5.712, 6.112], [4.687, 8.213, 16.642], [2.068, 9.416, 9.356], [2.702, 5.34, 8.389], [10.314, 3.484, 10.199], [10.083, 3.88, 6.007], [10.116, 2.242, 12.512], [9.359, 0.531, 8.734], [7.016, 2.098, 5.884], [4.957, 0.007, 5.985], [5.346, 5.989, 5.435], [6.513, 0.741, 8.354], [1.21, 9.049, 8.017], [5.143, 7.518, 6.045], [9.977, 2.309, 6.353], [7.232, 7.991, 10.468], [10.013, 6.848, 12.856], [6.035, 7.937, 15.806], [9.336, 6.486, 6.068], [7.905, 10.429, 8.372], [3.75, 0.326, 10.612], [2.366, 6.455, 7.262], [0.948, 1.643, 6.018], [5.886, 9.871, 11.882], [6.124, 1.097, 9.863], [7.331, 5.355, 7.133], [9.881, 8.067, 10.545], [8.602, 1.874, 5.544], [4.108, 3.546, 9.957], [1.222, 7.476, 7.808], [6.362, 3.542, 5.484], [3.753, 7.246, 6.908], [2.174, 0.802, 6.698], [5.23, 5.818, 11.428], [5.979, 4.816, 6.414], [10.334, 9.829, 8.293], [5.356, 10.391, 7.583], [4.13, 4.898, 9.01], [1.809, 9.721, 6.67], [1.703, 8.069, 11.989], [4.921, 3.534, 11.384], [3.577, 0.885, 5.878], [9.393, 0.985, 10.277], [4.202, 4.775, 12.274], [8.609, 7.001, 13.644], [8.545, 7.534, 8.263], [8.206, 5.593, 21.949], [1.677, 4.078, 17.714], [2.954, 6.712, 22.246], [3.032, 6.779, 20.063], [1.547, 6.817, 17.874], [9.956, 1.461, 22.247], [10.873, 9.428, 18.778], [8.203, 8.119, 21.757], [10.248, 1.417, 20.139], [4.704, 4.128, 23.346], [4.696, 2.872, 21.763], [6.454, 8.085, 23.709], [2.953, 1.463, 22.247], [6.258, 4.507, 11.198], [6.456, 6.711, 22.241], [4.703, 9.378, 23.344], [2.956, 5.278, 23.776], [4.605, 6.999, 17.873], [9.831, 7.166, 20.092], [1.201, 8.119, 21.76], [8.028, 8.187, 19.649], [9.772, 0.628, 17.515], [4.722, 2.979, 19.613], [6.457, 5.277, 23.769], [1.202, 2.869, 21.765], [4.888, 1.723, 18.068], [6.416, 0.416, 18.325], [6.455, 1.461, 22.246], [9.955, 2.834, 23.717], [2.952, 8.085, 23.715], [6.454, 0.025, 23.772], [2.955, 0.027, 23.773], [4.704, 0.346, 21.954], [8.204, 2.869, 21.762], [6.392, 4.252, 19.949], [1.159, 3.163, 19.493], [8.129, 3.177, 19.564], [1.474, 0.27, 19.729], [4.611, 8.341, 19.618], [4.852, 9.419, 17.76], [4.734, 4.44, 18.002], [1.204, 9.374, 23.344], [8.205, 9.373, 23.342], [9.955, 0.024, 23.774], [9.742, 9.658, 16.157], [2.811, 9.265, 19.762], [6.351, 6.908, 20.071], [7.937, 8.659, 16.414], [7.654, 7.226, 17.909], [8.205, 0.344, 21.955], [2.989, 5.466, 18.359], [6.408, 5.575, 18.414], [9.953, 8.082, 23.712], [1.171, 7.764, 19.514], [2.911, 1.643, 20.136], [8.206, 4.127, 23.342], [8.344, 9.665, 18.374], [9.953, 5.276, 23.771], [6.437, 1.712, 20.116], [1.205, 4.126, 23.349], [6.291, 9.461, 19.847], [6.453, 2.836, 23.714], [7.013, 0.002, 16.398], [1.205, 0.342, 21.954], [1.206, 5.591, 21.956], [2.953, 2.836, 23.719], [9.956, 6.71, 22.242], [4.696, 8.121, 21.76], [1.181, 1.428, 18.101], [4.703, 5.595, 21.954], [9.834, 1.863, 15.978], [2.936, 4.168, 19.906], [8.88, 3.917, 12.965], [9.942, 4.038, 19.687], [11.022, 11.057, 14.059], [3.357, 8.209, 15.784], [3.045, 2.108, 16.356], [5.761, 5.474, 14.76], [7.56, 2.17, 15.242], [1.054, 8.386, 16.096], [2.626, 8.088, 13.809], [9.933, 3.994, 16.836], [7.745, 5.645, 13.479], [7.868, 4.412, 17.886]]}, "run_times": ["melt and quench of 2 cells with the learned potential PET-MAD, 64 runs (156 atoms): 1,989 to 6,281 s each on 4 vCPUs (AMD EPYC, Intel Xeon).", "r²SCAN relaxation, 124 runs (156 atoms): 122 to 889 s each on 16 vCPUs (AMD EPYC, Intel Xeon).", "HSE06 single point, 4 runs (156 atoms): 450 to 810 s each on 16 vCPUs (AMD EPYC, Intel Xeon)."]}